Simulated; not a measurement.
{"formula": "KNbO3", "space_group": "Pm-3m", "property": "the elastic constants, and the bulk, shear and Young's moduli", "method": {"name": "small strains, starting from the crystal as relaxed in AM05", "program": "VASP 6.6.1", "run_in": "AM05", "as_run": ["VASP strained the relaxed crystal, in AM05."], "in_general": "The cell is strained slightly along each independent direction, its atoms are relaxed, and the elastic constants are read from the stresses, in the ground state's own method and magnetic order. The moduli are Hill's means for a dense polycrystal at 0 K. They say how a perfect crystal gives at first, and nothing of when it yields or breaks. Our DFT code, VASP or ABINIT gives the forces and stresses, and our own scripts fit the constants to them. Outside our DFT code they also relax the atoms, and they correct VASP's stress for its cutoff."}, "notes": ["VASP strained the relaxed crystal, in AM05."], "values": {"bulk_modulus_in_GPa": 186, "shear_modulus_in_GPa": 119, "Young's_modulus_in_GPa": 294}, "structure": {"cell": {"a": 3.992}, "sites": [["K", "1a", 0, 0, 0], ["Nb", "1b", 0.5, 0.5, 0.5], ["O", "3c", 0, 0.5, 0.5]], "relaxed_in": "AM05", "starting_structure": "a calculated one from the Materials Project"}, "notes_on_the_results": {"notes": ["Elastic constants in GPa (atoms relaxed under strains of about 1%): C₁₁ = 408, C₁₂ = 74.6, C₄₄ = 94.5.", "A polycrystal, by Hill's mean: bulk modulus 186 GPa, shear modulus 119 GPa, Young's modulus 294 GPa, Poisson's ratio 0.24."]}, "run_times": {"this_calculation": ["The learned potential PET-OMat, finite-difference Hessian to precondition DFT's relaxation, 2 runs (5 atoms): 1 s each on 4 vCPUs (AMD EPYC).", "VASP, AM05 relaxation in a fixed cell for the elastic constants, 2 runs (5 atoms, 250 k-points, 1 step): 71 to 90 s each on 16 vCPUs.", "Together these used 43 vCPU-minutes."]}}